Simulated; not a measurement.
{"formula": "Hf2Ni2Pd", "space_group": "P4/mbm", "property": "optical response and colour of a metal", "method": {"name": "r²SCAN", "program": "dft", "known_error": "In our tests on 21 metals, its reflectance near 633 nm missed the measured one by 4 percentage points in the median, but by 19 to 28 in copper, TiN and AuAl₂, and in an earlier test by 38 in VN."}, "notes": ["The spectrum is that of independent particles, without local fields or spin–orbit coupling. The free electrons' damping isn't calculated, but taken as 0.1 eV. The transitions between bands are smeared by 0.1 eV, and their lifetimes, which would smooth peaks and dips, are left out.", "A reflectance is a flat surface's at normal incidence, and the colour is that of its mirror reflection in daylight. They and ε are means over polarisations. The film is free-standing and has that mean ε, and the sunlight is AM1.5G. The sphere is far smaller than the wavelength, and a value for a range is a mean over photon energy. The dip is the lowest clear local minimum from 390 to 750 nm, and its place is only rough.", "The lowest plasmon is taken as the first energy at which ε₁ rises through zero with an ε₂ under 2, or under 5 if that zero is sharp. The strongest peak of energy loss can lie far higher. Over 8 eV ε₁ often grazes zero, so the plasmon can be many eV wide, and another zero could have counted. Its energy hasn't been tested against measurement."], "values": {"unscreened_plasma_energy_of_free_electrons_eV": 3.75, "least_unscreened_plasma_energy_over_polarisations_eV": 3.34, "polarisation_of_plasmon_and_onset": "along c", "lowest_plasmon_eV": 10.76, "interband_onset_eV": null, "reflectance_percent": {"450 nm": 45, "550 nm": 54, "633 nm": 55, "650 nm": 55}, "permittivity_at_633_nm": {"ε1": -1.6, "ε2": 16}, "dip_in_reflectance": {"wavelength_nm": 410, "reflectance_percent": 44}, "interband_ε2": {"0.5 eV": 86, "0.75 eV": 61, "1 eV": 42, "1.25 eV": 26, "1.5 eV": 25, "2 eV": 15, "3 eV": 13, "5 eV": 9.6}, "plasmonic_quality_−ε1/ε2_at_633_nm": 0.1, "colour_CIELAB": {"L*": 78, "a*": 0, "b*": 8, "C*": 8}, "sunlight_absorbed_by_an_opaque_piece_percent": 42, "daylight_through_a_10_nm_film_percent": 28, "width_of_hyperbolic_range_eV": 0.0, "absorption_of_a_small_sphere_in_water_um2_per_um3": {"400 to 700 nm": 16, "700 to 1350 nm": 5.5}, "mean_interband_ε2_from_800_to_2500_nm": 45}, "structure": {"cell": {"a": 6.945, "c": 3.214}, "sites": [["Hf", "4g", 0.1733, 0.6733, 0], ["Ni", "4h", 0.3746, 0.8746, 0.5], ["Pd", "2b", 0, 0, 0.5]], "relaxed_in": "r²SCAN", "starting_structure": "a calculated one from the Open Quantum Materials Database"}, "ground_state": {"method": "r²SCAN", "program": "dft", "energy_above_hull_meV_per_atom": 10, "magnetic_order": "none"}, "notes_on_the_results": {"notes": ["The free electrons' plasma energy is 3.75 eV (3.3 across c and 4.5 along c). The plasmon is given for light polarised along c, where the crystal conducts best. That polarisation's ε₁ first rises through zero at 2.56 eV, but with an ε₂ of 8.7 that is too damped to count as a plasmon. The lowest zero that is sharp, or has little loss, is the plasmon at 10.76 eV.", "For light polarised along c, the ε₂ of the transitions between bands is already over 1 at 0.3 eV, the lowest energy that is looked at, so no onset is given. A clear window, in which it stays under 1 just above the plasmon, is looked for only where the plasmon lies under 5 eV.", "At 633 nm, by axis, ε is 5.1 + 16i across c and −15 + 16i along c. Depending on the polarisation, it reflects 46% across c and 72% along c, a contrast of 26 points.", "The absorption of a small sphere of it in water has no strong, clear peak between 0.5 and 5 eV, but rises to 52 μm² per μm³ by 5 eV. The sphere's plasmon needs ε₁ near −3.5 and a small ε₂.", "From 1.43 eV to 2.55 eV, ε₁ is negative for one polarisation and positive for another, and that is the widest of several such stretches. But to count as hyperbolic it has to be larger in size than ε₂ in both, and no such range is 0.05 eV wide. Within that stretch it comes nearest at 2.08 eV, where ε is 7.0 + 18i across c and −11 + 12i along c."]}, "run_times": {"this_property": ["r²SCAN single point with independent-particle optics (10 atoms, 400 k-points, 200-point k-mesh for the optics, 207 bands, k·p interpolation between the k-points): 2.2 min on 4 vCPUs (AMD EPYC)."]}}